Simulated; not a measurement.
{"formula": "MgMn2(PO4)2F2", "space_group": "P1", "property": "magnetic ground state among collinear orders", "method": {"name": "r²SCAN+U (U = 1.7 eV on Mn)", "program": "dft", "known_error": "On oxides and halides with a U in our tests, it told rightly whether a magnet has a net moment or is an antiferromagnet in 158 of 184, missed measured ordered moments by 0.3 μB on average, and gave an order to 10 of 11 that really have none. Its competing phases and elements may have used any of our builds. Put on one zero, their energies agreed within 0.13 meV per atom in nine of ten, but about one magnetic run in fifty ended in another state."}, "notes": ["The moments are spins alone, and a site's is that within a sphere whose radius is about 0.4 of its atom's shortest bond.", "A label such as Mn1 counts that element's sites, in the structure's order.", "In our tests on oxides, the gap in r²SCAN with a U missed measured ones by 0.5 eV on average, and was about as often too wide as too narrow."], "caution": "Some of these results are doubtful; see the notes after them.", "structure": {"cell": {"a": 5.187, "b": 5.238, "c": 7.266, "alpha": 102, "beta": 109.03, "gamma": 103.29}, "sites": [["Mg", "1a", 0, 0, 0], ["Mn", "1a", -0.0373, 0.629, 0.3143], ["Mn", "1a", 0.4442, 0.1099, 0.7936], ["P", "1a", 0.3632, 0.6682, 0.0464], ["P", "1a", 0.5581, 0.5615, 0.5732], ["O", "1a", 0.2233, 0.7848, 0.1916], ["O", "1a", 0.2304, 0.4784, 0.4582], ["O", "1a", 0.2622, 0.8113, 0.8806], ["O", "1a", 0.2528, 0.3545, 0.9698], ["O", "1a", 0.6285, 0.3956, 0.7243], ["O", "1a", 0.6895, 0.8637, 0.7104], ["O", "1a", 0.6863, 0.4922, 0.4149], ["O", "1a", 0.6963, 0.7721, 0.138], ["F", "1a", 0.1296, -0.0078, 0.5508], ["F", "1a", 0.7771, 0.2421, 0.0549]], "relaxed_in": "r²SCAN+U (U = 1.7 eV on Mn)", "starting_structure": "a calculated one from the Materials Project"}, "values": {"magnetic_order": "ferromagnetic", "kind_of_order_is_decided_in_this_method": false, "net_moment_μB_per_formula_unit": 8.0, "magnetisation_T": 0.54, "site_moments_μB": {"Mn1": 3.33, "Mn2": 3.28, "O4": 0.03, "O6": 0.04, "F1": 0.07, "F2": 0.04}, "list_of_orders": [{"order": "parallel spins", "energy_meV_per_magnetic_atom": 0}, {"order": "spins opposed in none of the Mn1–Mn2 pairs at 3.54 Å, all at 3.83 Å, all of the Mn1–Mn1 pairs at 5.19 Å and none of the Mn1–Mn2 pairs at 5.21 Å", "energy_meV_per_magnetic_atom": 0.1}, {"order": "spins opposed in half of the Mn1–Mn2 pairs at 3.54 Å, half at 3.83 Å, half of the Mn1–Mn1 pairs at 5.19 Å and none of the Mn1–Mn2 pairs at 5.21 Å", "energy_meV_per_magnetic_atom": 0.3}, {"order": "spins opposed in all of the Mn1–Mn2 pairs at 3.54 Å, all at 3.83 Å, none of the Mn1–Mn1 pairs at 5.19 Å and none of the Mn1–Mn2 pairs at 5.21 Å", "energy_meV_per_magnetic_atom": 0.6}]}, "ground_state": {"method": "r²SCAN+U", "program": "dft", "energy_above_hull_meV_per_atom": 67}, "notes_on_the_results": {"notes": ["By their coarse meshes of k-points, the list's energies can be several meV off.", "The lowest orders that were compared lie within 1 meV per magnetic atom of each other, so in this method the crystal would order only below about 10 K, if at all, unless other pairs of spins couple more strongly.", "The crystal's relaxation moved far from the starting structure.", "Another structure of this formula, one from the Materials Project in space group P-1, lies 11 meV per atom below the crystal.", "The magnetic order is undecided, since the lowest states are too close to rank with confidence. One of them has opposed spins and no net moment, and the values are for another.", "This is the lowest state found from 23 collinear starts. The list's distances and energies, per Mn, are from rougher runs with fewer k-points, on the structure relaxed from parallel spins. With the two compared states relaxed and with the full k-points, the best other state (spins opposed in all of the Mn1–Mn2 pairs at 3.54 Å, all at 3.83 Å, none of Mn1–Mn1 at 5.19 Å and none of Mn1–Mn2 at 5.21 Å) lies within 0.1 meV per Mn of it. The gap depends on the order: in r²SCAN+U and on the same k-points, another state, with opposed spins and no net moment, has a gap that is 0.31 eV wider. In the rougher runs, an opposed order at +2.8 meV per Mn has a gap in r²SCAN+U that is 0.39 eV wider than parallel spins'. The list leaves out further states, from +0.4 up.", "The electrons with a U may settle in several states, and this is the lowest that a search found in this cell."]}}